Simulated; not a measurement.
{"formula": "LaNiAuGa2", "space_group": "P4/nmm", "property": "relaxed structure and formation energy", "method": {"name": "r²SCAN", "program": "dft", "known_error": "On alloys and other crystals with few anions or none in our tests, it missed measured formation enthalpies by 0.05 eV per atom and volumes by 1.5% on average. Its competing phases and elements may have used any of our builds. Put on one zero, their energies agreed within 0.13 meV per atom in nine of ten, but about one magnetic run in fifty ended in another state."}, "notes": ["A learned potential took the relaxation's first steps, and DFT finished it. No distortion of lower symmetry was looked for, except any that an order of spins or orbitals brings, so the crystal may be unstable against one.", "The values with spin–orbit coupling rest on a further run, with no atom moved. All the others leave it out.", "The hull is built from a list of measured and predicted phases of these elements, in the same method. Most of those were relaxed by a learned potential and then loosely by DFT, which in a few left the potential's cell as it was.", "In our tests the cohesive energies of 22 transition metals missed by 0.4 eV per atom on average, and a compound carries its elements' errors in proportion.", "The states at the Fermi level are averaged over about 0.1 eV.", "A label such as Ga1 counts that element's sites, in the structure's order.", "The formation energy is relative to double hcp La, ferromagnetic fcc Ni, fcc Au and α-Ga.", "Our list of phases has no other structure of this formula, so none was compared."], "structure": {"origin_choice": 2, "cell": {"a": 4.326, "c": 10.142}, "sites": [["La", "2c", 0.25, 0.25, 0.2628], ["Ni", "2c", 0.25, 0.25, 0.6159], ["Au", "2a", 0.75, 0.25, 0], ["Ga", "2b", 0.75, 0.25, 0.5], ["Ga", "2c", 0.25, 0.25, 0.8478]], "relaxed_in": "r²SCAN", "before_relaxation": {"source": "a calculated one from the Open Quantum Materials Database", "space_group": "P4/nmm", "origin_choice": 2, "cell": {"a": 4.372, "c": 10.136}, "sites": [["La", "2c", 0.25, 0.25, 0.263], ["Ni", "2c", 0.25, 0.25, 0.6134], ["Au", "2a", 0.75, 0.25, 0], ["Ga", "2b", 0.75, 0.25, 0.5], ["Ga", "2c", 0.25, 0.25, 0.8461]]}}, "values": {"formation_energy_eV_per_atom": -0.661, "energy_above_hull_meV_per_atom": 43, "cohesive_energy_eV_per_atom": 4.2, "band_gap_eV": 0.0, "states_at_fermi_level_per_eV_per_atom": 0.61, "unenhanced_sommerfeld_coefficient_mJ_per_K2_per_mol_of_atoms": 1.43, "density_g_per_cm3": 9.34, "volume_Å3_per_atom": 18.98, "magnetic_order": "none", "formation_energy_with_spin_orbit_eV_per_atom": -0.67, "band_gap_with_spin_orbit_eV": 0.0, "states_at_fermi_level_with_spin_orbit_per_eV_per_atom": 0.61, "dimensions_of_bonding": 3, "is_polar": false, "nearest_neighbours_Å": {"Ni–Ga": 2.35, "Au–Ga": 2.66, "La–Ga": 3.24}, "neighbours": {"La": "8 Ga (4 at 3.24 and 4 at 3.26 Å), 4 Ni at 3.30 Å and 4 Au at 3.43 Å", "Ni": "5 Ga (1 at 2.35 and 4 at 2.46 Å) and 4 La at 3.30 Å", "Au": "4 Ga at 2.66 Å, 4 Au at 3.06 Å and 4 La at 3.43 Å [distorted cuboctahedron]", "Ga1": "4 Ni at 2.46 Å, 4 Ga at 3.06 Å and 4 La at 3.24 Å", "Ga2": "1 Ni at 2.35 Å, 4 Au at 2.66 Å and 4 La at 3.26 Å"}, "shortest_distances_of_other_pairs_Å": {"Ni–Ni": 3.86}, "lowest_mixture_of_other_formulas": [{"formula": "LaAuGa", "space_group": "Imm2", "share_of_atoms": 0.6, "formation_energy_eV_per_atom": -0.905, "structure_is_from": "Alexandria"}, {"formula": "NiGa", "space_group": "P6/mmm", "share_of_atoms": 0.4, "formation_energy_eV_per_atom": -0.402, "structure_is_by_analogy": true}], "energy_above_that_mixture_meV_per_atom": 43}, "notes_on_the_results": {"notes": ["The NiGa in the mixture lies 41 meV per atom below a measured form, which is in space group Pm-3m (COD 1523760).", "No lower state came from starting with parallel or opposed spins."]}, "run_times": {"relaxation_and_ground_state": ["The learned potential PET-OMat, first guess at the structure, which DFT may not use (10 atoms): 9 s on 4 vCPUs (Intel Xeon).", "r²SCAN single point, 8 runs (10 atoms): from 9 s (196 k-points, light settings) to 22 s (192 k-points, spin-polarised, light settings) on 4 vCPUs (AMD EPYC), summing to 2.0 min.", "r²SCAN single point, 4 runs (20 atoms, spin-polarised, light settings): from 14 s (98 k-points) to 24 s (96 k-points) on 16 vCPUs (AMD EPYC), summing to 72 s.", "r²SCAN relaxation (10 atoms, 196 k-points, 9 steps): 35 s on 4 vCPUs (AMD EPYC).", "r²SCAN single point with band energies (10 atoms, 256 k-points, bands at 126 k-points): 11 s on 16 vCPUs (AMD EPYC).", "r²SCAN single point with density of states (10 atoms, 147 k-points, 1,176-point k-mesh for the density of states): 17 s on 4 vCPUs (AMD EPYC).", "r²SCAN+SOC single point with density of states (10 atoms, 147 k-points, 1,176-point k-mesh for the density of states): 31 s on 16 vCPUs (AMD EPYC).", "Together these used 43 vCPU-minutes."]}}